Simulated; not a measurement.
{"formula": "KFeInF6", "space_group": "C2/c", "property": "relaxed structure and formation energy", "method": {"name": "r²SCAN+U (U = 2.5 eV on Fe)", "program": "dft", "known_error": "On oxides and halides with a U in our tests, it missed measured formation enthalpies by 0.03 eV per atom and volumes by 1% on average. Its competing phases and elements may have used any of our builds. Put on one zero, their energies agreed within 0.13 meV per atom in nine of ten, but about one magnetic run in fifty ended in another state."}, "notes": ["A learned potential took the relaxation's first steps, and DFT finished it. No distortion of lower symmetry was looked for, except any that an order of spins or orbitals brings, so the crystal may be unstable against one.", "The hull is built from a list of measured and predicted phases of these elements, in the same method. Most of those were relaxed by a learned potential and then loosely by DFT, which in a few left the potential's cell as it was.", "The energies of the metals with a U, and of O₂, F₂ and Cl₂, each have a shift that is fitted to measured formation enthalpies.", "In our tests on fluorides of Cr and Co, the method favoured the metal's higher valence by about 0.2 eV per metal atom, which bears on the energy above the hull.", "A label such as F1 counts that element's sites, in the structure's order.", "The crystal's structure is within 0.1 Å of space group P-31c.", "The formation energy is relative to bcc K, Fe's fitted energy, tetragonal In and F₂'s fitted energy.", "Our list of phases has no other structure of this formula, so none was compared.", "In our tests on five chlorides and bromides, the gap in r²SCAN with a U was up to 1.5 eV too narrow. We have tested no fluoride, whose gap may be several eV too narrow.", "r²SCAN+U can choose the wrong magnetic order, or give one to a crystal that really has none.", "With a U, an order of the d orbitals can distort a crystal far more than it really does."], "caution": "Some of these results are doubtful; see the notes after them.", "values": {"formation_energy_eV_per_atom": -2.785, "energy_above_hull_meV_per_atom": 33, "band_gap_eV": 2.15, "gap_is_direct": false, "least_direct_gap_eV": 2.33, "density_g_per_cm3": 3.57, "volume_Å3_per_atom": 16.75, "magnetic_order": "ferromagnetic", "kind_of_order_is_decided_in_this_method": false, "net_moment_μB_per_formula_unit": 4.0, "dimensions_of_bonding": 3, "is_polar": false, "nearest_neighbours_Å": {"Fe–F": 2.07, "In–F": 2.08, "K–F": 2.67}, "neighbours": {"K": "6 F (4 at 2.67 and 2 at 2.68 Å) [KF₆ octahedron, angles 85 to 95°]", "Fe": "6 F (4 at 2.07 and 2 at 2.11 Å) [FeF₆ octahedron, angles 78 to 96°]", "In": "6 F (2 at 2.08 and 4 at 2.09 Å) [InF₆ octahedron, angles 77 to 95°]", "F1": "1 Fe at 2.07 Å, 1 In at 2.09 Å (Fe–F–In 103°) and 1 K at 2.68 Å", "F2": "1 Fe at 2.07 Å, 1 In at 2.09 Å (Fe–F–In 102°) and 1 K at 2.67 Å", "F3": "1 In at 2.08 Å, 1 Fe at 2.11 Å (In–F–Fe 101°) and 1 K at 2.67 Å"}, "shortest_distances_of_other_pairs_Å": {"Fe–In": 3.23}, "lowest_mixture_of_other_formulas": [{"formula": "KIn2F7", "space_group": "Immm", "share_of_atoms": 0.556, "formation_energy_eV_per_atom": -2.916, "structure_is_from": "the Materials Project"}, {"formula": "KFeF3", "space_group": "C2/c", "share_of_atoms": 0.278, "formation_energy_eV_per_atom": -2.789, "structure_is_by_analogy": true}, {"formula": "FeF2", "space_group": "P4_2/mnm", "share_of_atoms": 0.167, "formation_energy_eV_per_atom": -2.537, "structure_is_from": "the Materials Project"}], "energy_above_that_mixture_meV_per_atom": 33}, "structure": {"cell": {"a": 5.59, "b": 9.739, "c": 11.076, "beta": 90.17}, "sites": [["K", "4a", 0, 0, 0], ["Fe", "4e", 0, 0.3339, 0.25], ["In", "4e", 0, 0.6677, 0.25], ["F", "8f", 0.1249, 0.4996, 0.3493], ["F", "8f", 0.1825, 0.1856, 0.3481], ["F", "8f", 0.1842, 0.1886, 0.8528]], "relaxed_in": "r²SCAN+U (U = 2.5 eV on Fe)", "before_relaxation": {"source": "a calculated one from the Alexandria database", "space_group": "P-31c", "cell": {"a": 5.709, "c": 11.105}, "sites": [["K", "2b", 0, 0, 0], ["Fe", "2c", "1/3", "2/3", 0.25], ["In", "2d", "2/3", "1/3", 0.25], ["F", "12i", 0.0004, 0.375, 0.1495]]}}, "notes_on_the_results": {"notes": ["The lowest orders that were compared lie within 1 meV per magnetic atom of each other, so in this method the crystal would order only below about 10 K, if at all, unless other pairs of spins couple more strongly.", "The crystal's relaxation began in space group P-31c with 18 atoms in the primitive cell, and didn't keep that symmetry.", "Through its 6 F, Fe shares edges with 3 In. Through its 6 F, In shares edges with 3 Fe. That count leaves out K.", "The magnetic order is undecided, since the lowest states are too close to rank with confidence.", "The gap depends on the order: in r²SCAN+U and on the same k-points, another state, with opposed spins and no net moment, has a gap that is 0.06 eV wider.", "Occupations of the d shells' natural orbitals, out of 1 for each spin, with U = 2.5 eV on Fe: Fe, majority 1.00 × 5 and minority 0.99, 0.08, 0.07, 0.03, 0.02.", "The electrons with a U may settle in several states, and this is the lowest that a search found in this cell. The orbitals with a U have less symmetry than the starting structure, and the atoms were free to follow.", "The band gap runs from the top of the valence bands at the zone-boundary point k = (0.5, 0.5, 0) in the minority spin to the bottom of the conduction bands at Γ in the other. The least direct gap within one spin lies at Γ. Here k is in the reciprocal axes of the conventional cell."]}, "run_times": {"relaxation_and_ground_state": ["The learned potential PET-OMat, first guess at the structure, which DFT may not use (18 atoms): 12 s on 4 vCPUs (Intel Xeon).", "r²SCAN+U single point (18 atoms, 32 k-points, spin-polarised): 39 s on 4 vCPUs (Intel Xeon).", "r²SCAN+U search for the lowest filling of the orbitals, 3 runs (18 atoms, 12 k-points, spin-polarised, light settings): 29 s to 3.7 min each on 4 vCPUs (Intel Xeon), summing to 7.4 min.", "r²SCAN+U single point, 12 runs (18 atoms): from 11 s (30 k-points, light settings) to 37 s (32 k-points, spin-polarised) on 4 vCPUs (Intel Xeon), summing to 4.5 min.", "r²SCAN+U single point, 8 runs (36 atoms, spin-polarised, light settings): from 9 s to 25 s (both of those: 16 k-points) on 16 vCPUs, summing to 1.9 min.", "r²SCAN+U relaxation, 5 runs (18 atoms, spin-polarised): from 13 s (32 k-points, 6 steps) to 65 s (147 k-points, 2 steps) on 16 vCPUs (Intel Xeon), summing to 2.7 min.", "r²SCAN+U single point with band energies, 2 runs (18 atoms, 147 k-points, spin-polarised): 22 s (bands at 27 k-points) and 34 s (bands at 76 k-points) on 16 vCPUs (Intel Xeon).", "Together these used 2.3 vCPU-hours."]}}